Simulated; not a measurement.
{"film": "amorphous InGaZnO₄ of low density (5.24 g/cm³)", "defect": "an oxygen vacancy", "method": "Plane-wave PAW DFT in VASP 6.6.1, with the potentials In_d, Ga_d_GW, Zn, O and H, at 450 eV, in a periodic amorphous cell of about 72 metal atoms, made self-consistent at the one k-point (¼, ¼, ¼). Each run begins with a rough one in PBEsol, which in a charged cell gives a BRMIX warning, as it starts from neutral atoms. Every run is a single point at a structure that r²SCAN relaxed in our DFT code, in a cell that a learned potential had quenched. A defect's structure is a minimum from a search about one site. It needn't be the lowest there, nor its charge the stable one. The cell has one defect for about 100 O, and a uniform background cancels any charge. Its O are matched to the perfect film's by the least movement, which also names any vacant site, and a distance from the defect is from the nearest of that site and its H. The O K edge is the absorption of X-rays by one O's 1s electron, in the dipole approximation, as the mean of three polarisations. The cell is made self-consistent, without spin, with a whole 1s electron or half of one taken from that O and from the cell, in the meta-GGA r²SCAN or LAK. With that density held, the empty levels are found at four special k-points. A line's energy is its level, plus the cost in total energy of the whole hole in the same functional, plus one constant for each method, which puts crystalline ZnO's highest peak at 537.6 eV, the median of seven published spectra, which span 1.1 eV. Lines are Gaussians, 1 eV wide at half height, and there are no vibrations or excitations of a second electron. Everything is for 528 to 548 eV. The edge is where the cross-section first reaches 0.25 Mb, the mean energy is weighted by it, and a peak is a maximum that stands out by 3% of the highest. An initial-state shift is the depth of r²SCAN's 1s level with no hole, less the mean in the perfect cell. For that, the levels of the half of the atoms that lie furthest from the defect are aligned with the perfect cell's. The O is the hydroxyl's, or at a vacancy the one within 4 Å whose level the vacancy changes most, up or down. It's compared with the O at the same site of the perfect film. A film's spectrum would be the mean over all its O. The initial-state shifts aren't corrected for the charged defect's periodic images or background. In, Ga and Zn count as bonded to O within 2.65, 2.35 and 2.5 Å, and to H within 2.45, 2.2 and 2.25, and H to O within 1.3.", "film's_making": "The film is modelled by 8 cubic, periodic and stoichiometric cells of 168 atoms, with no surface and no hydrogen of their own. A learned potential cooled each from a melt, at 10 K/ps from 1,900 to 700 K, in a swollen box that it then released, which left it less dense, with wider voids. r²SCAN relaxed the cells to zero pressure, though a cube keeps a shear stress of about 1 GPa, and aged them: it put a vacancy (neutral, and +2) or a proton at each O, or a hydride beside each metal atom, relaxed, undid that and relaxed again, and kept any form that was over 0.04 eV lower with no O–O or metal–metal bond. A wider search can still find lower ones. A sputtered or ALD film isn't made so, and its structure may differ.", "known_errors": "At three sites in r²SCAN with a whole hole, a 3×3×3 mesh in place of the four k-points changed the cross-section by 1% on average, and moved the edge and peaks by at most 0.1 eV, though a faint peak can come or go. No larger cell was tried, and no second code has repeated a spectrum.", "lab_check": "Six measured peaks of crystalline β-Ga₂O₃, In₂O₃ and Mg(OH)₂ were compared with our nearest ones. On the scale that we had fixed beforehand, from the highest peaks of ZnO and MgO, r²SCAN's with a whole hole were 1.0 eV off on average, or 30% of the peaks' spacing, which misses our bar of 15%. That matched different peaks of MgO, so after seeing the spectra we set the scale here on ZnO alone. On it the miss is 0.5 eV (15%) with a whole hole in either functional, which is no fresh test. Half a hole does as well on the oxides, but gives no separate first peak in the hydroxide. The heights weren't checked, and we found no measured spectrum of a film like these or of a defect.", "series": "O K edges: oxygen vacancies in amorphous InGaZnO₄ of low density (5.24 g/cm³)", "cell": {"name": "cell 7, site 142", "atoms_with_no_defect": "In24 Ga24 Zn24 O96", "side_Å": 13.43, "film's_density_g/cm³": 5.24}, "charge": "+2", "metals_about_the_vacant_site_in_the_perfect_film": "Ga2Zn2", "atoms_within_4_Å_of_the_defect_or_described_below,_by_their_numbers_in_this_cell,_xyz_in_Å": "the vacant site: 0.00 0.00 0.00; Zn 59: -0.49 1.45 0.97; O 166: 0.82 2.14 -0.31; O 129: 0.49 0.33 2.26; Zn 58: -2.07 -0.48 -1.29; Ga 41: 0.71 -1.46 1.94; O 106: -2.27 1.19 -0.03; Ga 37: 2.00 1.09 -1.25; O 78: 1.43 -2.50 0.66; O 163: 1.17 0.30 -2.71; O 91: 2.99 -0.09 -0.31; O 86: -0.92 -2.30 2.12; O 136: -1.71 0.75 -2.68; O 138: -2.65 -2.00 -0.51; Zn 64: 2.81 -1.96 -0.56; Ga 44: -2.57 2.07 -1.67; O 141: -1.60 2.60 2.18; Zn 62: 0.00 1.57 -3.61", "about_this_form": ["The film doesn't go back once this defect is undone, so its changes include a lasting rearrangement."], "O": "atom 136", "is": "the most changed O within 4 Å", "neighbours_(and_how_many_O_each_metal_has)": "Ga at 1.87 Å (4 O), Zn at 1.89 Å (3 O), Zn at 2.06 Å (4 O), Zn at 2.12 Å (4 O)", "from_the_defect_Å": 3.26, "in_the_perfect_film": "Ga at 1.82 Å (4 O), Zn at 1.94 Å (4 O), Zn at 1.96 Å (4 O)", "moved_from_there_Å": 0.31, "initial-state_shift_in_r²SCAN_eV": 0.18, "of_which_the_change_from_the_perfect_film_eV": 0.69, "absorption_in_the_perfect_film": {"cross-section_in_Mb_at_every_0.5_eV_from_528_eV": {"r²SCAN, whole hole": "0.00 0.00 0.00 0.00 0.00 0.02 0.06 0.13 0.21 0.33 0.54 0.78 0.95 0.94 0.89 0.89 0.85 0.82 0.89 0.92 0.94 0.90 0.75 0.61 0.50 0.45 0.40 0.38 0.36 0.32 0.29 0.32 0.35 0.36 0.35 0.37 0.37 0.34 0.32 0.35 0.39", "r²SCAN, half a hole": "0.00 0.00 0.00 0.00 0.02 0.05 0.10 0.15 0.20 0.29 0.42 0.65 0.84 0.87 0.85 0.88 0.88 0.93 1.02 1.10 1.17 1.14 1.06 0.88 0.73 0.65 0.59 0.53 0.43 0.38 0.39 0.43 0.44 0.42 0.43 0.44 0.40 0.37 0.39 0.42 0.43", "LAK, whole hole": "0.00 0.00 0.00 0.00 0.01 0.03 0.08 0.15 0.24 0.39 0.60 0.80 0.88 0.86 0.86 0.89 0.84 0.82 0.87 0.90 0.92 0.85 0.70 0.56 0.46 0.42 0.39 0.37 0.35 0.31 0.30 0.32 0.34 0.35 0.35 0.37 0.36 0.32 0.32 0.36 0.39"}, "peaks_in_eV_(and_Mb)": {"r²SCAN, whole hole": "534.2 (0.96), 538.1 (0.94), 545.7 (0.37)", "r²SCAN, half a hole": "538.1 (1.17), 545.3 (0.44)", "LAK, whole hole": "535.5 (0.89), 537.9 (0.92), 545.6 (0.37)"}, "edge_eV": {"r²SCAN, whole hole": 532.2, "r²SCAN, half a hole": 532.32, "LAK, whole hole": 532.05}, "mean_energy_eV": {"r²SCAN, whole hole": 538.51, "r²SCAN, half a hole": 538.92, "LAK, whole hole": 538.47}}, "absorption_with_the_defect": {"cross-section_in_Mb_at_every_0.5_eV_from_528_eV": {"r²SCAN, whole hole": "0.00 0.00 0.00 0.00 0.00 0.00 0.03 0.09 0.20 0.37 0.56 0.69 0.92 1.14 1.07 0.79 0.70 0.76 0.87 0.93 0.90 0.72 0.59 0.60 0.66 0.58 0.47 0.47 0.50 0.46 0.40 0.39 0.38 0.38 0.41 0.42 0.44 0.46 0.45 0.44 0.43", "r²SCAN, half a hole": "0.00 0.00 0.00 0.00 0.00 0.02 0.05 0.11 0.19 0.33 0.46 0.59 0.83 1.07 1.02 0.85 0.85 0.90 0.97 1.04 1.03 0.91 0.84 0.85 0.80 0.66 0.62 0.68 0.66 0.55 0.50 0.48 0.45 0.47 0.49 0.50 0.53 0.53 0.54 0.54 0.49", "LAK, whole hole": "0.00 0.00 0.00 0.00 0.00 0.01 0.05 0.14 0.27 0.44 0.54 0.67 0.91 1.04 0.91 0.74 0.71 0.79 0.87 0.91 0.85 0.66 0.56 0.60 0.62 0.52 0.44 0.47 0.49 0.44 0.38 0.37 0.36 0.38 0.41 0.42 0.44 0.45 0.45 0.44 0.41"}, "peaks_in_eV_(and_Mb)": {"r²SCAN, whole hole": "534.6 (1.16), 537.6 (0.93), 540.0 (0.66), 542.0 (0.50)", "r²SCAN, half a hole": "534.7 (1.09), 537.7 (1.05), 541.7 (0.69), 547.3 (0.55)", "LAK, whole hole": "534.5 (1.04), 537.5 (0.91), 539.8 (0.63), 541.9 (0.49), 546.5 (0.45)"}, "edge_eV": {"r²SCAN, whole hole": 532.18, "r²SCAN, half a hole": 532.24, "LAK, whole hole": 531.94}, "mean_energy_eV": {"r²SCAN, whole hole": 538.93, "r²SCAN, half a hole": 539.3, "LAK, whole hole": 538.87}}, "change_from_the_perfect_film_eV": {"edge": {"r²SCAN, whole hole": -0.02, "r²SCAN, half a hole": -0.08, "LAK, whole hole": -0.11}, "mean energy": {"r²SCAN, whole hole": 0.41, "r²SCAN, half a hole": 0.38, "LAK, whole hole": 0.41}}, "run_times": ["r²SCAN ground state, with core levels and field gradients, in VASP, 2 runs (167 to 168 atoms): 525 to 726 s each on 16 vCPUs (AMD EPYC, Intel Xeon).", "r²SCAN single point with a core hole, and its absorption at that density, in VASP, 2 runs (167 to 168 atoms): 2,460 to 2,575 s each on 16 vCPUs (AMD EPYC).", "r²SCAN single point with half a core hole, and its absorption at that density, in VASP, 2 runs (167 to 168 atoms): 2,503 to 2,511 s each on 16 vCPUs (Intel Xeon).", "LAK single point with a core hole, and its absorption at that density, in VASP, 2 runs (167 to 168 atoms): 2,261 to 2,605 s each on 16 vCPUs (Intel Xeon).", "LAK ground state, with core levels and field gradients, in VASP, 2 runs (167 to 168 atoms): 810 to 1,013 s each on 16 vCPUs (AMD EPYC)."]}